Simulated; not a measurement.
{"formula": "Sr2CrSbO6", "space_group": "I4/m", "property": "lattice thermal conductivity", "of": {"temperature_K": 600}, "method": {"name": "the phonons' Boltzmann equation by relaxation times, with three-phonon and isotope scattering but none by spins, and wave-like tunnelling between branches, on forces from r²SCAN+U", "program": "The DFT code and phono3py 4.13, with our own scripts for the force constants", "known_error": "In our tests near 300 K, some in PBEsol, crystals that were too anharmonic for this method or had imaginary modes came out at 0.3 to 4 times the measured value."}, "notes": ["The crystal is taken as perfectly ordered, and any mixing of its elements on one kind of site, as in a solid solution, would usually lower the conductivity, and greatly if their masses differ widely.", "The forces are those of the antiferromagnetic state that was calculated, at 0 K. Heat that the spins carry is left out, and so is their scattering of phonons. That scattering would lower the lattice's part, above all where the spins are disordered. In our test at 300 K, MnF₂, MnO and MnTe, and NiO and Fe₂O₃ with a U, came out at 0.7 to 1.4 times their measured conductivities, but Cr₂O₃ at 3.4 times.", "An element's sites are numbered in the order in which the structure lists them.", "Wavevectors q are in the reciprocal axes of the conventional cell.", "The values leave out spin–orbit coupling.", "The remaining notes are on the crystal's structure and ground state.", "In our tests on oxides, the gap in r²SCAN with a U missed measured ones by 0.5 eV on average, and was about as often too wide as too narrow.", "r²SCAN+U can choose the wrong magnetic order, or give one to a crystal that really has none."], "caution": "Some of these results are doubtful; see the notes after them.", "structure": {"cell": {"a": 5.545, "c": 7.963}, "sites": [["Sr", "4d", 0, 0.5, 0.25], ["Cr", "2a", 0, 0, 0], ["Sb", "2b", 0, 0, 0.5], ["O", "4e", 0, 0, 0.2514], ["O", "8h", 0.2138, 0.289, 0]], "relaxed_in": "r²SCAN+U (U = 1 eV on Cr)", "starting_structure": "a calculated one from the Materials Project"}, "values": {"conductivity_W_per_m_K": null}, "ground_state": {"method": "r²SCAN+U", "program": "dft", "energy_above_hull_meV_per_atom": 0, "magnetic_order": "antiferromagnetic"}, "notes_on_the_results": {"notes": ["The conductivity isn't settled, since the fitted force constants give imaginary phonons, among them one of 18i cm⁻¹ at q = (1/12, 1/12, 0) (in the Brillouin zone of I4/m), with 69% of its kinetic energy on O (36% on O1 and 32% on O2) and 20% on Sr, so the crystal may be unstable at 0 K in this method, though the error from the fit or the k-points can be as large in a soft mode.", "With the imaginary modes simply left out, phono3py gives 1.6 W/(m K) at 600 K, as a mean over directions, with principal values from 1.4 to 1.8. That is by relaxation times and tunnelling, and without four-phonon scattering. It may be far off, and counts as no value. In our test in DFT, five real crystals with modes of up to 110i cm⁻¹ came out at 0.3 to 1.9 times their measured conductivities.", "Its harmonic spectrum, by frozen waves, leaves it unsettled whether any mode is imaginary. The lowest came out at 2i cm⁻¹ at q = (1/8, 1/8, 0)."]}, "run_times": {"this_property": ["Drawing of randomly displaced supercells: 3 s on 4 vCPUs (AMD EPYC).", "r²SCAN+U single point, 68 runs (spin-polarised): from 17 s (80 atoms, 4 k-points) to 59 s (100 atoms, 2×2×2 k-mesh) on 16 vCPUs (AMD EPYC), summing to 33 min.", "PBEsol+U single point, 2 runs (20 atoms, spin-polarised): 7 s (36 k-points) and 19 s (150 k-points) on 4 vCPUs (AMD EPYC).", "PBEsol+U relaxation (20 atoms, 36 k-points, spin-polarised, 5 steps): 10 s on 16 vCPUs (AMD EPYC).", "PBEsol+U single point with band energies, 2 runs (20 atoms, 150 k-points, spin-polarised): 10 s (bands at 16 k-points) and 13 s (bands at 54 k-points) on 16 vCPUs (AMD EPYC).", "PBEsol+U DFPT permittivity and Born charges with their ground state (20 atoms, 64 k-points, further k-points of its own for the field's response, spin-polarised): 23 s on 16 vCPUs (AMD EPYC).", "phono3py, harmonic phonons, after a fit of force constants to given forces (10 atoms, 810 q-points): 43 s on 16 vCPUs (AMD EPYC).", "phono3py, phonon Boltzmann transport by relaxation times with three-phonon scattering, after a fit of force constants to given forces (10 atoms, 810 q-points): 2.0 min on 16 vCPUs (AMD EPYC).", "Together these used 9.8 vCPU-hours."]}}